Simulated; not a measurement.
{"formula": "AgMgInF6", "space_group": "P4_2nm", "property": "a calculation that gave no result", "of": {"calculation": "band gap's change with temperature"}, "method": {"name": "the non-adiabatic theory of Allen, Heine and Cardona, with r²SCAN's electrons and harmonic phonons from displaced atoms in a supercell", "program": "VASP 6.6.1, and our DFT code for the ground state and the response to a field"}, "notes": ["The remaining notes are on the crystal's structure and ground state.", "r²SCAN puts Cu's and Ag's filled d levels too high, so such a compound's gap is typically 1 to 2 eV too narrow, and can close."], "structure": {"cell": {"a": 5.036, "c": 9.84}, "sites": [["Ag", "2a", 0, 0, 0], ["Mg", "2a", 0, 0, 0.3309], ["In", "2a", 0, 0, 0.6697], ["F", "4c", 0.1721, 0.1721, 0.4954], ["F", "4c", 0.2102, 0.2102, 0.1954], ["F", "4c", 0.2222, 0.2222, 0.8083]], "relaxed_in": "r²SCAN", "starting_structure": "a calculated one from the Alexandria database"}, "ground_state": {"method": "r²SCAN", "program": "our DFT code", "energy_above_hull_meV_per_atom": 39, "magnetic_order": "none"}, "notes_on_the_results": {"notes": ["In r²SCAN it has an imaginary phonon, of 2i meV, at Γ, so there are no harmonic vibrations to average over. So soft a mode depends on the functional and the meshes, and needn't mean that the crystal distorts."]}, "run_times": {"this_calculation": ["Our DFT code, r²SCAN single point (18 atoms, 64 k-points): 14 s on 4 vCPUs (Intel Xeon).", "Our DFT code, r²SCAN DFPT permittivity and Born charges with their ground state (18 atoms, 64 k-points, further k-points of its own for the field's response): 20 s on 16 vCPUs (AMD EPYC).", "The learned potential PET-OMAD, relaxation, and quasi-harmonic phonons in supercells (18-atom unit cell): 1.9 min on 4 vCPUs (Intel Xeon).", "The learned potential PET-MAD, relaxation, and quasi-harmonic phonons in supercells (18-atom unit cell): 2.7 min on 4 vCPUs (Intel Xeon)."]}}